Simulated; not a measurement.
{"formula": "Y3AgGa3", "space_group": "C2/m", "property": "Bader charges", "method": {"name": "r²SCAN, with Bader's analysis of the density", "program": "our DFT code", "known_error": "In our tests on over 100 crystals, our DFT code's and VASP's mean charges of an element differed by 0.01 e in the median, and by about 0.3 e at most, in perchlorates, where our DFT code's match a calculation with all the electrons."}, "notes": ["Sites are numbered by element in the order of the structure's list, and are given only where an element's atoms differ by 0.05 e or more.", "A Bader charge is not an oxidation state: in a salt it's usually smaller, and in an alloy it also counts how the atoms share the space.", "Our own script averages the atoms' charges, and gives any maximum of the density on a bond between two like atoms of a non-metal or metalloid to those atoms.", "Electrons between the atoms, as in an electride, count as an atom's unless the density has a maximum there."], "caution": "The crystal's structure or ground state is in some doubt; see the notes after the results.", "values": {"mean_charges_e": {"Y": 1.61, "Ag": -1.03, "Ga": -1.27}, "charges_of_unlike_sites_e": {"Y1": 1.65, "Y2": 1.57, "Y3": 1.6, "Ga1": -0.67, "Ga2": -1.59, "Ga3": -1.53}, "mean_basin_volumes_Å3": {"Y": 17.5, "Ag": 24.6, "Ga": 27.1}}, "structure": {"cell": {"a": 10.759, "b": 4.403, "c": 14.273, "beta": 110.16}, "sites": [["Y", "4i", 0.0372, 0, 0.3811], ["Y", "4i", 0.1038, 0, 0.9243], ["Y", "4i", 0.2376, 0, 0.2242], ["Ag", "4i", 0.2541, 0, 0.6065], ["Ga", "4i", 0.3758, 0, 0.4538], ["Ga", "4i", 0.3912, 0, 0.9249], ["Ga", "4i", 0.4741, 0, 0.7726]], "relaxed_in": "r²SCAN", "starting_structure": "a calculated one from the Alexandria database"}, "ground_state": {"method": "r²SCAN", "program": "our DFT code", "energy_above_hull_meV_per_atom": 19, "magnetic_order": "none", "kind_of_order_is_decided_in_this_method": false}, "notes_on_the_results": {"notes": ["The remaining notes are on the crystal's structure and ground state.", "The magnetic order is undecided, since the lowest states are too close to rank with confidence."]}, "run_times": {"this_property": ["Our DFT code, r²SCAN single point with Bader charges (14 atoms, 288 k-points): 25 s on 16 vCPUs (AMD EPYC)."]}}